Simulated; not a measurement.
{"step": "CH3NC(CH3)NCH2* → CH3NC(CH3)NCH* + H*", "face": "NiAl(100)", "about": "Part of a network of reactions for the thermal atomic layer deposition of NiAl on itself. The slab was cut from the crystal at rev-vdW-DF2's lattice (a = 2.881 Å), and is 8.6 Å thick, with its lowest 57% of atoms held and Al outermost. In rev-vdW-DF2 its surface energy is 26% above that of the lowest face that was tried, (110), at chemical potentials midway between those of the film's equilibria with its two neighbouring solids. In rev-vdW-DF2's tests of this slab with Cl, CO and an adatom, a finer k-mesh than the energies' moved an energy of adsorption by up to 0.02 eV (1.4%), a wider cell (where the site was the same) by 0.007 eV (0.4%), and more held layers by 0.03 eV (1.9%), where the percentages are of those energies' mean size.", "method": "Plane-wave PAW DFT in our DFT code. rev-vdW-DF2 made the structures and vibrations, from starts that learned potentials proposed, and r²SCAN+rVV10, optB88-vdW and RPBE are single points on those structures. optB88-vdW is close kin to rev-vdW-DF2, so their agreement shows little, and RPBE has no dispersion, so it binds large fragments too weakly. A star marks what is adsorbed. Each fragment is alone in its cell on a clean face, where a film that grows is crowded and rough. Energies are electronic, with no zero-point energy unless they say so. The slab is Al48Ni36, with its lowest 48 atoms held, in a cell of 1.00 nm² by 27.5 Å, with a dipole correction. Its k-mesh is 2×2 shifted for structures and 3×3 shifted for energies, which are extrapolated from a Gaussian smearing of 0.2 eV. Each energy had a search for lower electronic states. rev-vdW-DF2's also tested for a magnet, and the other methods have spin only where it found one. Wavenumbers are with the slab held still, so by the reduced mass the stretch of a bond to one of its atoms is too low, by up to about half where that atom is much the lighter. Reactants and products are each at their lowest found, and apart, from runs that aren't among those timed here. Free molecules and solids were relaxed in rev-vdW-DF2 too, in cells and meshes of their own, and each method has one cutoff for them and the slab. Atoms count as bonded within 1.22 times the sum of their covalent radii plus 0.1 Å, and hollows of different stacking aren't told apart.", "search": "The learned potential PET-MAD began 18 scans and 40 guesses with the bonds half made, and refined the lowest, which it also tried at 24 other places. Another learned potential climbed from 32 copies of the lowest tops. DFT tried 3 of the lowest paths, and a lower one may exist. Moves between sites and conformers are taken to be faster than the step. One calculator jumped between all these structures, which is the likely cause of any warning on its trajectory's energy.", "known_errors": ["Against 15 barriers of small molecules on Ru, Rh, Ir and NiAl, derived from measurements (three are those of functionals that match molecular beams, one of them RPBE), the mean absolute error was 0.41 eV (46% of the mean size) in rev-vdW-DF2, 0.50 (55%) in r²SCAN+rVV10, 0.35 (39%) in optB88-vdW and 0.16 (18%) in RPBE. On average rev-vdW-DF2 put the 7 from the gas 0.56 eV (77%) too low, the 5 splittings on the surface 0.29 eV (31%) too low and the 3 recombinations 0.28 eV (22%) too high. In rev-vdW-DF2, 29 differences between them of over 0.2 eV (0.87 on average) were 58% off, and 86% had the right sign. So rev-vdW-DF2 missed our pass mark (0.2 eV and 25%, with differences under 50% off and 85% right in sign). RPBE met it. Trends between faces are barely tested. No measured case had a halogen, a precursor or a large ligand, or was on Mo or a silicide.", "A random 162 steps were searched again on PET-MAD alone, about three times as hard and from another seed. In rev-vdW-DF2 its top was over 0.1 eV lower (about 14% of a typical barrier) in 24, and that much higher in 11. Only 10 of the lower ones were converged saddles that lead to the products, and those were at most 0.5 eV lower.", "As a test of the program alone, VASP made r²SCAN+rVV10 single points on the same structures for 1099 steps of smaller fragments without spin. Its barriers differed from our DFT code's by a mean 0.004 eV (0.6% of their mean size), and by at most 0.03."], "outcome": "The top is a saddle that was converged on DFT's forces, with a negative curvature along its mode. DFT relaxations from its two sides gave the structures before and after it. Those could stop at 0.05 eV/Å, so either may be a shelf and no true minimum.", "top_above_the_reactants_eV": {"rev-vdW-DF2": 1.04, "r²SCAN+rVV10": 1.15, "optB88-vdW": 1.03, "RPBE": 1.33, "range": "0.30 eV, 26% of their mean size (0.12 eV without RPBE)"}, "top_above_the_free_molecule_eV": {"rev-vdW-DF2": -3.21, "r²SCAN+rVV10": -3.42, "optB88-vdW": -3.32, "RPBE": -1.68, "range": "1.74 eV, 60% of their mean size (0.21 eV without RPBE)", "signs": "agree"}, "reaction_energy_eV": {"rev-vdW-DF2": 0.48, "r²SCAN+rVV10": 0.55, "optB88-vdW": 0.42, "RPBE": 0.52, "range": "0.13 eV, 26% of their mean size (0.13 eV without RPBE)", "signs": "agree"}, "rates": {"about": "By transition-state theory, at kT/h over the highest in free energy of the top and the two sides, with no tunnelling, diffusion or count of equivalent paths. Where two fragments meet, a constant is per site, and is to be multiplied by both coverages. The adsorbate's atoms vibrate harmonically on a rigid slab, with imaginary modes and those under 50 cm⁻¹ raised to that, which understates the entropy of what is loosely bound.", "°C": [200, 300, 400], "forward": {"rev-vdW-DF2_zero_point_change_to_the_top_eV": -0.21, "rev-vdW-DF2_prefactor_over_the_top_at_300_°C_per_s": "1.4e+12", "log10_rate_constant_per_s": {"rev-vdW-DF2": [3.2, 4.8, 6.0], "r²SCAN+rVV10": [2.1, 3.9, 5.2], "optB88-vdW": [3.4, 5.0, 6.1], "RPBE": [0.2, 2.4, 3.9], "range": [3.2, 2.6, 2.2], "range_without_RPBE": [1.3, 1.1, 0.9]}}, "backward": {"rev-vdW-DF2_zero_point_change_to_the_top_eV": -0.03, "rev-vdW-DF2_prefactor_over_the_top_at_300_°C_per_s": "2.5e+11", "log10_rate_constant_per_s": {"rev-vdW-DF2": [5.7, 6.7, 7.4], "r²SCAN+rVV10": [5.4, 6.4, 7.1], "optB88-vdW": [5.3, 6.3, 7.1], "RPBE": [3.1, 4.5, 5.5], "range": [2.6, 2.2, 1.9], "range_without_RPBE": [0.4, 0.4, 0.3]}}, "from_the_gas": {"about": "Of an ideal gas that is trapped at every collision, and then either leaves or takes this step, on 15 sites a nm².", "collisions_per_site_and_s_at_10_Pa": [8800.0, 8000.0, 7400.0], "log10_chance_per_collision": {"rev-vdW-DF2": [0.0, 0.0, 0.0], "r²SCAN+rVV10": [0.0, 0.0, 0.0], "optB88-vdW": [0.0, 0.0, 0.0], "RPBE": [0.0, 0.0, 0.0], "range": [0.0, 0.0, 0.0], "range_without_RPBE": [0.0, 0.0, 0.0]}}}, "in_rev-vdW-DF2": {"apart": {"CH3NC(CH3)NCH2*": "C to 1 Al; N to 1 Al (×2)", "CH3NC(CH3)NCH*": "C to 2 Al; N to 2 Al; N to 1 Al", "H*": "H to 1 Al"}, "along_the_path": {"before": {"eV_against_the_top_on_the_structures_mesh": -0.47, "parting_C1–H3_Å": 1.1, "bonded": "C to 1 Al (×2); N to 1 Al; N to 2 Al"}, "top": {"eV_against_the_top_on_the_structures_mesh": 0.0, "parting_C1–H3_Å": 1.64, "bonded": "C to 1 Al (×2); H to 1 Al; N to 1 Al; N to 2 Al"}, "after": {"eV_against_the_top_on_the_structures_mesh": -0.23, "parting_C1–H3_Å": 2.68, "bonded": "C to 1 Al (×2); H to 1 Al; N to 1 Al; N to 2 Al"}}, "at_the_top": {"bonds_to_the_slab_Å": {"C1–Al(s)": [2.12], "H3–Al(s)": [1.72], "N4–Al(s)": [1.89], "C5–Al(s)": [2.13], "N10–Al(s)": [2.05, 2.09]}, "own_bonds_Å": {"C1–N4": 1.36, "N4–C5": 1.49, "C5–C6": 1.52, "C5–N10": 1.53, "N10–C11": 1.49}, "bader_charge_e": -3.04, "bader_charges_e": {"C1": -0.09, "N4": -1.37, "C5": 0.03, "C6": 0.02, "N10": -1.44, "C11": 0.28}, "work_function_eV": {"clean": 4.22, "with_it": 3.7}, "largest_move_of_a_slab_atom_Å": 0.26, "wavenumbers_cm-1": "697i 122 143 163 231 246 261 293 310 337 361 397 460 480 587 623 698 747 796 807 982 1023 1058 1090 1098 1153 1196 1237 1349 1390 1422 1433 1438 1452 1458 2908 2915 2952 2971 2981 2984 3012", "structure_Å": "C1 0.00 0.00 1.82; H2 -0.38 -0.07 2.85; H3 -1.30 -0.93 1.45; N4 1.09 -0.74 1.49; C5 1.23 -2.20 1.71; C6 0.62 -2.70 3.00; H7 0.67 -3.80 3.05; H8 -0.44 -2.42 3.05; H9 1.12 -2.29 3.90; N10 2.66 -2.71 1.49; C11 3.44 -2.88 2.74; H12 3.53 -1.92 3.28; H13 2.99 -3.63 3.42; H14 4.45 -3.23 2.49; Al(s) -0.57 1.24 0.19; Al(s) -2.21 -1.14 0.01; Al(s) 1.74 -0.27 -0.22; Al(s) 0.16 -2.67 -0.07; Al(s) 2.51 -4.18 0.07; Al(s) 3.92 -1.92 0.02"}}, "notes": ["No barrier was sought between the gas and its adsorbed state."], "run_times": ["a search for a fragment's poses with the learned potential PET-MAD (98 atoms): 703 s on 16 vCPUs (AMD EPYC).", "a search for a step's saddles with the learned potential PET-MAD (98 atoms): 720 s on 16 vCPUs (Intel Xeon).", "rev-vdW-DF2 search for a saddle and its ends in our DFT code, with the learned potential PET-MAD choosing the steps, 2 runs (98 atoms): 421 to 527 s each on 16 vCPUs (AMD EPYC, Intel Xeon).", "rev-vdW-DF2 relaxation of a slab in our DFT code (84 atoms): 53 s on 16 vCPUs (Intel Xeon).", "rev-vdW-DF2 single point on a slab in our DFT code, with a search for lower electronic states, 3 runs (84 to 98 atoms): 37 to 267 s each on 16 vCPUs (AMD EPYC, Intel Xeon).", "r²SCAN+rVV10 single point on a slab in our DFT code, with a search for lower electronic states, 2 runs (84 to 98 atoms): 130 to 191 s each on 16 vCPUs (AMD EPYC).", "optB88-vdW single point on a slab in our DFT code, with a search for lower electronic states, 2 runs (84 to 98 atoms): 71 to 73 s each on 16 vCPUs (AMD EPYC, Intel Xeon).", "RPBE single point on a slab in our DFT code, with a search for lower electronic states, 2 runs (84 to 98 atoms): 44 to 56 s each on 16 vCPUs (AMD EPYC, Intel Xeon).", "searches for saddles and their ends with a learned potential, and not DFT (98 atoms): 20 s on one shared H100.", "rev-vdW-DF2 force constants of an adsorbate by finite differences in our DFT code, 3 runs (98 atoms): 356 to 817 s each on 16 vCPUs (AMD EPYC, Intel Xeon)."]}